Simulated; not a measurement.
{"formula": "Y6Ge2SiSe3", "space_group": "C2/m", "property": "relaxed structure and formation energy", "method": {"name": "r²SCAN+rVV10", "program": "dft"}, "notes": ["A learned potential took the relaxation's first steps, and DFT finished it. No distortion of lower symmetry was looked for, except any that an order of spins or orbitals brings, so the crystal may be unstable against one.", "The hull is built from a list of measured and predicted phases of these elements, in the same method. Most of those were relaxed by a learned potential and then loosely by DFT, which in a few left the potential's cell as it was.", "In our tests the cohesive energies of 22 transition metals missed by 0.4 eV per atom on average, and a compound carries its elements' errors in proportion.", "The states at the Fermi level are averaged over about 0.1 eV.", "A label such as Y1 counts that element's sites, in the structure's order.", "Our list of phases has no other structure of this formula, so none was compared."], "values": {"formation_energy_eV_per_atom": -1.605, "energy_above_hull_meV_per_atom": 24, "cohesive_energy_eV_per_atom": 5.53, "band_gap_eV": 0.0, "states_at_fermi_level_per_eV_per_atom": 0.14, "unenhanced_sommerfeld_coefficient_mJ_per_K2_per_mol_of_atoms": 0.34, "density_g_per_cm3": 5.28, "volume_Å3_per_atom": 24.74, "magnetic_order": "none", "dimensions_of_bonding": 3, "is_polar": false, "nearest_neighbours_Å": {"Y–Si": 2.85, "Y–Ge": 2.86, "Y–Se": 2.97}, "neighbours": {"Y1": "1 Si at 2.85 Å, 2 Ge at 2.86 Å and 3 Se (2 at 2.97 and 1 at 2.98 Å)", "Y2": "3 Ge at 2.86 Å and 3 Se at 2.97 Å", "Y3": "2 Si at 2.86 Å, 1 Ge at 2.86 Å and 3 Se at 2.97 Å", "Ge": "6 Y at 2.86 Å [octahedron]", "Si": "6 Y (2 at 2.85 and 4 at 2.86 Å) [octahedron]", "Se1 and Se2": "6 Y at 2.97 to 2.98 Å [SeY₆ octahedron]"}, "shortest_distances_of_other_pairs_Å": {"Y–Y": 3.97}, "lowest_mixture_of_other_formulas": [{"formula": "Y2GeSe", "space_group": "I4_1/amd", "share_of_atoms": 0.667, "formation_energy_eV_per_atom": -1.663, "structure_is_by_analogy": true}, {"formula": "Y3SiSe2", "space_group": "Immm", "share_of_atoms": 0.25, "formation_energy_eV_per_atom": -1.775, "structure_is_by_analogy": true}, {"formula": "YSi", "space_group": "Cmcm", "share_of_atoms": 0.083, "formation_energy_eV_per_atom": -0.925, "structure_is_from": "the Materials Project"}], "energy_above_that_mixture_meV_per_atom": 24}, "structure": {"cell": {"a": 18.01, "b": 4.105, "c": 8.272, "beta": 103.84}, "sites": [["Y", "4i", 0.1632, 0, 0.0903], ["Y", "4i", 0.1697, 0, 0.5757], ["Y", "4i", 0.4971, 0, 0.7583], ["Ge", "4i", 0.3334, 0, 0.6669], ["Si", "2a", 0, 0, 0], ["Se", "2c", 0, 0, 0.5], ["Se", "4i", 0.3332, 0, 0.1667]], "relaxed_in": "r²SCAN+rVV10", "before_relaxation": {"source": "a calculated one from the Alexandria database", "space_group": "C2/m", "cell": {"a": 18.084, "b": 4.129, "c": 8.305, "beta": 104}, "sites": [["Y", "4i", 0.1631, 0, 0.0896], ["Y", "4i", 0.1692, 0, 0.5761], ["Y", "4i", 0.4975, 0, 0.7591], ["Ge", "4i", 0.3334, 0, 0.6669], ["Si", "2a", 0, 0, 0], ["Se", "2c", 0, 0, 0.5], ["Se", "4i", 0.3332, 0, 0.1667]]}}, "notes_on_the_results": {"notes": ["Through its 3 Se, each Y shares edges with 3 Y, and corners with 9 Y (Y–Se–Y 87 to 180°). That count leaves out Ge and Si.", "The formation energy is relative to hcp Y (ferromagnetic in r²SCAN+rVV10, unlike the real metal; the moments lower that metal by about 40 meV per Y atom), diamond Ge, diamond Si and trigonal Se.", "No lower state came from starting with parallel spins."], "on_the_method": {"known_error": "On compounds with a large volume per atom in our tests, it missed measured formation enthalpies by 0.06 eV per atom and volumes by 1.7% on average. Its competing phases and elements may have used any of our builds. Put on one zero, their energies agreed within 0.13 meV per atom in nine of ten, but about one magnetic run in fifty ended in another state."}}, "run_times": {"relaxation_and_ground_state": ["The learned potential PET-MAD, first guess at the structure, which DFT may not use (12 atoms): 17 s on 4 vCPUs (AMD EPYC).", "r²SCAN+rVV10 single point (12 atoms, 36 k-points, spin-polarised): 19 s on 4 vCPUs (AMD EPYC).", "r²SCAN+rVV10 single point, 4 runs (12 atoms): from 6 s (135 k-points, light settings) to 12 s (135 k-points, spin-polarised, light settings) on 16 vCPUs (AMD EPYC), summing to 40 s.", "r²SCAN+rVV10 relaxation (12 atoms, 135 k-points, 5 steps): 13 s on 16 vCPUs (AMD EPYC).", "r²SCAN+rVV10 single point with band energies (12 atoms, 160 k-points, bands at 225 k-points): 19 s on 16 vCPUs (AMD EPYC).", "Together these used 22 vCPU-minutes."]}}